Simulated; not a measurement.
{"formula": "Ca4SiN4", "space_group": "P2_1/c", "property": "relaxed structure and formation energy", "method": {"name": "r²SCAN", "program": "dft", "known_error": "On compounds other than oxides and halides in our tests, it missed measured formation enthalpies by 0.06 eV per atom and volumes by 1.6% on average. Its competing phases and elements may have used any of our builds. Put on one zero, their energies agreed within 0.13 meV per atom in nine of ten, but about one magnetic run in fifty ended in another state."}, "notes": ["A learned potential took the relaxation's first steps, and DFT finished it. No distortion of lower symmetry was looked for, except any that an order of spins or orbitals brings, so the crystal may be unstable against one.", "The hull is built from a list of measured and predicted phases of these elements, in the same method. Most of those were relaxed by a learned potential and then loosely by DFT, which in a few left the potential's cell as it was.", "A label such as Ca1 counts that element's sites, in the structure's order.", "The formation energy is relative to fcc Ca, diamond Si and N₂ molecules.", "The gap in r²SCAN is typically 20 to 30% too narrow, by our tests."], "caution": "Some of these results are doubtful; see the notes after them.", "structure": {"cell": {"a": 9.138, "b": 5.958, "c": 10.952, "beta": 116.29}, "sites": [["Ca", "4e", 0.0459, 0.0805, 0.3787], ["Ca", "4e", 0.149, 0.0776, 0.154], ["Ca", "4e", 0.3548, 0.6514, 0.2317], ["Ca", "4e", 0.4194, 0.244, 0.4563], ["Si", "4e", 0.233, 0.6464, 0.4516], ["N", "4e", 0.0941, 0.7458, 0.5114], ["N", "4e", 0.1626, 0.0684, 0.8256], ["N", "4e", 0.3001, 0.621, 0.8885], ["N", "4e", 0.3984, 0.5306, 0.6047]], "relaxed_in": "r²SCAN", "before_relaxation": {"source": "a measured one from the Crystallography Open Database", "space_group": "P2_1/c", "cell": {"a": 9.191, "b": 5.977, "c": 11.014, "beta": 116.41}, "sites": [["Ca", "4e", 0.0464, 0.0815, 0.3797], ["Ca", "4e", 0.1482, 0.0781, 0.1548], ["Ca", "4e", 0.3547, 0.6493, 0.2307], ["Ca", "4e", 0.4195, 0.2438, 0.457], ["Si", "4e", 0.2333, 0.6474, 0.4523], ["N", "4e", 0.0957, 0.7465, 0.512], ["N", "4e", 0.1618, 0.0675, 0.8255], ["N", "4e", 0.2998, 0.6204, 0.8902], ["N", "4e", 0.3988, 0.5311, 0.6054]]}}, "values": {"formation_energy_eV_per_atom": -1.258, "energy_above_hull_meV_per_atom": 0, "cohesive_energy_eV_per_atom": 4.83, "band_gap_eV": 1.85, "gap_is_direct": true, "least_direct_gap_eV": 1.85, "density_g_per_cm3": 3.04, "volume_Å3_per_atom": 14.85, "magnetic_order": "none", "dimensions_of_bonding": 3, "is_polar": false, "nearest_neighbours_Å": {"Si–N": 1.77, "Ca–N": 2.35}, "neighbours": {"Ca1 and Ca4": "5 N at 2.35 to 2.57 Å", "Ca2": "6 N at 2.38 to 3.08 Å, 1 Si at 2.96 Å and 2 Ca at 3.00 and 3.05 Å [1 more N at 3.65 Å]", "Ca3": "5 N at 2.41 to 2.73 Å", "Si": "4 N (1 at 1.77, 2 at 1.78 and 1 at 1.82 Å) [SiN₄ tetrahedron, angles 103 to 117°]", "N1, N3 and N4": "1 Si at 1.77 to 1.82 Å and 5 Ca at 2.35 to 2.64 Å", "N2": "1 Si at 1.78 Å and 6 Ca at 2.38 to 3.08 Å"}, "shortest_distances_of_other_pairs_Å": {"Ca–Si": 2.93}, "lowest_mixture_of_other_formulas": [{"formula": "Ca7SiN6", "space_group": "Pbcn", "share_of_atoms": 0.518, "formation_energy_eV_per_atom": -1.161, "structure_is_from": "the Materials Project"}, {"formula": "Ca5Si2N6", "space_group": "C2/c", "share_of_atoms": 0.481, "formation_energy_eV_per_atom": -1.348, "structure_is_from": "the Materials Project"}], "energy_above_that_mixture_meV_per_atom": -8}, "measured": ["Measured at an unlisted temperature: a = 9.191 Å, b = 5.977 Å, c = 11.014 Å and β = 116.41° (Yamane and Morito, Inorganic Chemistry, 2013; COD 4334785). The relaxed volume is 1.4% smaller. In the measured cell, the relaxed fractional coordinates put every atom within 0.02 Å of its measured place.", "Measured: volume 15.05 Å³/atom (293 K, diffraction)."], "notes_on_the_results": {"notes": ["Through its 5 to 6 N, each Ca shares faces with 0 to 2 Ca, edges with 3 to 6 Ca and 1 to 2 Si, and corners with 9 to 12 Ca (Ca–N–Ca 87 to 177°) and 1 to 3 Si. Through its 4 N, Si shares edges with 7 Ca, and corners with 7 Ca.", "Learned potentials relaxed some other structures of this formula and put them higher, and DFT didn't calculate them, so one may still be lower. The nearest is in space group P-1, and is estimated to lie about 25 meV per atom higher.", "The relaxed crystal is itself among the listed phases, one from the Materials Project, and the Materials Project or the COD lists a sample in its space group.", "No moments survive from a start with parallel spins.", "The band gap is direct, at Γ."]}, "run_times": {"relaxation_and_ground_state": ["The learned potential PET-MAD, first guess at the structure, which DFT may not use (36 atoms): 10 s on 4 vCPUs (AMD EPYC).", "r²SCAN single point, 2 runs (36 atoms): 41 s (80 k-points) and 54 s (24 k-points, spin-polarised) on 4 vCPUs (Intel Xeon).", "r²SCAN relaxation (36 atoms, 24 k-points, 5 steps): 9 s on 16 vCPUs (AMD EPYC).", "r²SCAN single point with band energies (36 atoms, 24 k-points, bands at 60 k-points): 3 s on one H100 GPU.", "r²SCAN single point with band energies (36 atoms, 24 k-points, bands at 5 k-points): 19 s on 4 vCPUs (Intel Xeon 6975P-C).", "Together these used 11 vCPU-minutes and 3 s of an H100."]}}